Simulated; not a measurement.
{"material": "amorphous SiO₂/largely crystalline HfO₂ with an oxide layer of Gd, at 3.6×10¹⁴ cations/cm²", "family": "thinner and thicker dipole layers between amorphous silica and largely crystalline hafnia", "design": {"dopant": "Gd", "codopant": null, "share": 50, "cations": 4}, "added_cations_1e14_per_cm2": {"Gd": 3.63}, "method": "Learned potentials made this structure. NEP89 quenched the two films, and PET-MAD relaxed them, and then, with every mass set to 25 u, melted the middle of the stack at 5000 K, held it at 3200 K for 4.5 ps, cooled it to 1400 K in 9 ps and then to 100 K, and relaxed it. r²SCAN in VASP at 420 eV (PAW, Γ point, dipole correction) then relaxed it for up to 12 steps, towards 0.12 eV/Å. Atoms tagged 0 stayed where the potentials put them, and those tagged 2 moved as one body. A threshold shift is the vacuum step of a blank, which is the same stack with a layer of HfO₂, less this stack's. The learned potential is poor for open 4f shells, so it melted Y in place of Gd, and only the DFT relaxation tells the two apart. There Gd is trivalent, with its 4f electrons held in the core, so their levels are left out of the gap. Our DFT code has no PAW file of Eu, Gd or Yb with 4f in the core, so VASP calculated these cells. The undoped ones are our DFT code's. The blank's layer has as many cations as this one. What HSE06 adds to the blank is taken from a blank with eight. No cell was tested for whether bonds still join the silica to the hafnia.", "check_against_measurements": "At this dose the method failed its check. With La, Al and Y, mean shifts from the blank were 0.165 V off, where predicting no shift gives 0.166, though the three came out in the measured order. From the stack with no layer, which wasn't the check's zero, they were 0.05 V off. The measured values were interpolated or scaled from other doses, and the other elements and quantities are unchecked at this one. Measured with Gd alone, in other stacks: about −0.35 V from a cap of unknown dose, though +0.11 V without the gate's silicon overlayer (Caraveo-Frescas et al., Applied Physics Letters, 2012).", "limits": "There is no silicon channel, gate metal or fixed charge, and the layer was put at the interface by hand. The potentials have no explicit long-range electrostatics. PET-MAD's energies favour large dipoles more than r²SCAN's do, so it probably exaggerates differences between layers. The slab's free faces can set its gap. The melt's height is fixed by an assumed volume for each oxide, which the added thickness mostly repeats.", "note": "This is one small glass. Its step scatters from glass to glass by 0.6 to 1.2 V, depending on the layer, so only the mean of many is a prediction. A state's shares are of its weight inside VASP's PAW spheres, and another division would give other shares.", "zero_of_the_shifts": "The blank only adds HfO₂ to HfO₂, which should shift nothing, yet its vacuum step lies 0.21 ± 0.05 V from that of the stack with no layer, for an unknown cause. So the zero of these shifts is unsure by about that much, and those from the blank were mostly more negative than the measured ones.", "threshold_shift_of_all_cells_V": {"mean": -0.266, "standard_error": 0.08, "cells": 127, "mean_from_the_stack_with_no_layer": -0.051}, "r2SCAN": {"vacuum_step_hafnia_less_silica_eV": -1.969, "slab_gap_eV": 3.464, "highest_filled_state_shares": {"Si": 0.03, "O": 0.94, "Hf": 0.0, "Gd": 0.02}, "lowest_empty_state_shares": {"Si": 0.0, "O": 0.14, "Hf": 0.86, "Gd": 0.0}, "threshold_shift_V": 0.383, "largest_force_left_eV_per_angstrom": 0.127, "dopants": {"Gd": {"effective_coordination_number": 5.45, "oxygen_bond_angstrom": 2.313, "share_of_its_oxygens_on_Si": 0.61, "share_of_its_oxygens_on_Hf": 0.5}}, "Si_O_Si_bridges": 41, "oxygens_on_one_Si": 14, "O_O_bonds": 0}, "structure_from_the_learned_potentials": {"cell_angstrom": [10.5, 10.5, 28.0], "elements": "Si Si Si Si O Si O O O O O O O O Si O Si O O O O Si Si O Si O Si Si O Si O Si O O Si O O Si Si O Si O O O Si O Si O O O O O O O O Si O O O Si O O O O O O Si O O O Si O O O O Hf Hf Hf O O Hf O Hf O Hf O O Hf O O Hf Hf O O Hf Hf O O Hf Hf O O O O Hf O O Hf O Hf O O Hf O O O O O O O Hf O O O O Hf Hf O O O O O Hf Hf O O O O O O O O Hf Hf O O Gd Gd O O O Gd Gd O", "tags": "1011010101001010100110011001000000101001000111001101111100101101010111101222222221111221111221211111112211122121212122121112112122111222121222221111111111", "positions_angstrom": [[5.61, 6.831, 14.748], [0.029, 0.477, 6.396], [2.967, 3.139, 11.354], [1.984, 0.648, 10.074], [0.359, 4.674, 5.757], [7.99, 2.574, 11.451], [9.82, 3.483, 7.779], [10.282, 8.327, 18.067], [0.684, 6.24, 7.967], [8.459, 10.179, 9.999], [0.181, 1.954, 5.745], [3.672, 9.9, 8.048], [10.228, 8.123, 9.884], [10.15, 7.222, 5.768], [4.321, 4.027, 9.639], [7.643, 7.976, 5.846], [10.185, 6.558, 9.365], [6.54, 6.491, 7.644], [8.519, 3.264, 5.476], [5.734, 10.206, 9.694], [6.934, 9.528, 12.016], [5.299, 6.483, 8.656], [2.772, 0.63, 7.447], [3.817, 2.635, 15.624], [6.972, 10.471, 10.667], [7.267, 3.893, 7.698], [9.726, 9.904, 8.917], [1.114, 4.024, 16.771], [4.418, 3.445, 8.147], [9.18, 8.419, 6.272], [9.658, 9.838, 5.597], [4.358, 3.107, 6.577], [4.987, 6.878, 5.565], [2.139, 1.494, 8.675], [7.712, 4.716, 13.603], [1.559, 10.446, 6.605], [6.13, 0.34, 14.235], [0.732, 6.16, 6.337], [6.57, 6.749, 6.056], [4.884, 7.885, 9.431], [3.713, 6.039, 6.228], [9.44, 8.628, 7.892], [3.912, 6.239, 7.832], [4.513, 2.874, 10.804], [4.349, 9.424, 9.435], [0.968, 6.088, 13.46], [8.556, 4.02, 8.653], [9.779, 0.637, 7.841], [2.308, 7.912, 17.024], [8.916, 5.776, 13.229], [2.232, 6.563, 5.835], [9.021, 1.716, 12.358], [5.362, 5.281, 9.745], [9.882, 7.971, 12.655], [8.503, 3.177, 10.031], [10.299, 6.402, 12.408], [7.074, 5.351, 5.405], [8.817, 5.601, 8.976], [7.383, 3.801, 12.326], [9.993, 3.36, 6.168], [0.014, 5.867, 10.889], [1.002, 3.238, 15.364], [3.708, 4.437, 5.88], [0.478, 10.493, 10.054], [3.584, 1.677, 6.488], [8.151, 3.764, 14.86], [7.146, 3.866, 6.074], [2.773, 4.314, 10.196], [3.122, 9.991, 10.411], [6.836, 1.514, 11.053], [6.961, 9.623, 13.657], [5.812, 2.971, 5.843], [0.789, 0.386, 18.86], [0.819, 6.663, 22.542], [7.822, 6.662, 22.535], [4.322, 0.044, 21.064], [6.071, 2.708, 22.165], [7.821, 0.045, 21.066], [6.071, 4.179, 20.772], [9.573, 6.707, 20.579], [9.57, 2.708, 22.171], [2.514, 0.364, 16.748], [4.564, 0.533, 15.487], [6.246, 3.909, 17.227], [2.167, 2.075, 14.156], [6.072, 6.706, 20.579], [9.572, 4.179, 20.781], [4.288, 4.084, 16.906], [8.544, 9.863, 14.036], [4.292, 5.373, 18.75], [5.722, 9.556, 18.022], [7.822, 5.293, 21.062], [7.817, 3.856, 22.592], [8.426, 6.303, 16.507], [0.822, 5.295, 21.067], [8.274, 4.202, 16.92], [4.219, 2.78, 18.406], [6.693, 8.123, 14.391], [0.901, 9.486, 16.888], [2.62, 1.407, 18.45], [3.317, 0.519, 13.994], [4.567, 7.908, 18.662], [2.568, 1.459, 20.582], [2.57, 9.432, 20.781], [9.361, 1.232, 18.315], [9.336, 2.505, 16.735], [2.763, 3.484, 12.89], [0.819, 0.046, 21.068], [6.073, 1.456, 20.582], [6.126, 6.542, 18.273], [2.567, 6.71, 20.584], [8.063, 2.893, 18.69], [4.321, 5.294, 21.063], [0.541, 8.441, 15.22], [4.323, 6.66, 22.537], [4.176, 7.122, 14.148], [9.57, 9.43, 20.776], [4.322, 3.853, 22.59], [4.333, 0.243, 19.012], [6.072, 9.428, 20.775], [6.224, 2.149, 18.611], [7.623, 0.318, 18.906], [7.862, 5.523, 18.902], [0.82, 1.413, 22.542], [10.282, 4.899, 17.09], [9.651, 6.564, 18.368], [2.571, 2.707, 22.168], [5.977, 1.018, 17.031], [7.82, 9.104, 22.592], [0.818, 9.105, 22.593], [4.895, 9.271, 16.292], [0.966, 5.876, 19.004], [2.795, 6.745, 18.489], [2.57, 7.958, 22.169], [4.322, 9.102, 22.591], [0.821, 3.856, 22.595], [7.146, 8.166, 18.093], [7.821, 1.413, 22.541], [9.725, 0.108, 16.615], [4.32, 1.411, 22.536], [2.571, 4.18, 20.778], [9.57, 1.459, 20.585], [6.071, 7.956, 22.165], [9.57, 7.957, 22.165], [2.419, 5.155, 16.642], [6.426, 5.602, 14.033], [9.058, 7.687, 14.813], [10.002, 10.104, 12.18], [0.56, 0.894, 13.762], [1.522, 3.017, 17.959], [5.369, 6.267, 16.314], [2.217, 6.945, 14.951], [9.269, 1.532, 14.79], [2.033, 1.777, 11.227]]}, "structure_after_r2SCAN": {"cell_angstrom": [10.5, 10.5, 28.0], "elements": "Si Si Si Si O Si O O O O O O O O Si O Si O O O O Si Si O Si O Si Si O Si O Si O O Si O O Si Si O Si O O O Si O Si O O O O O O O O Si O O O Si O O O O O O Si O O O Si O O O O Hf Hf Hf O O Hf O Hf O Hf O O Hf O O Hf Hf O O Hf Hf O O Hf Hf O O O O Hf O O Hf O Hf O O Hf O O O O O O O Hf O O O O Hf Hf O O O O O Hf Hf O O O O O O O O Hf Hf O O Gd Gd O O O Gd Gd O", "tags": "1011010101001010100110011001000000101001000111001101111100101101010111101222222221111221111221211111112211122121212122121112112122111222121222221111111111", "positions_angstrom": [[5.707, 6.69, 14.416], [0.029, 0.477, 6.396], [3.004, 3.158, 11.312], [1.997, 0.651, 10.07], [0.359, 4.674, 5.757], [8.019, 2.394, 11.336], [9.82, 3.483, 7.779], [10.189, 7.938, 16.973], [0.684, 6.24, 7.967], [8.482, 10.106, 9.969], [0.181, 1.954, 5.745], [3.672, 9.9, 8.048], [10.257, 8.07, 9.923], [10.15, 7.222, 5.768], [4.36, 4.032, 9.625], [7.643, 7.976, 5.846], [10.216, 6.512, 9.359], [6.54, 6.491, 7.644], [8.519, 3.264, 5.476], [5.763, 10.128, 9.578], [6.949, 9.29, 11.85], [5.299, 6.483, 8.656], [2.772, 0.63, 7.447], [4.02, 2.543, 15.307], [6.981, 10.335, 10.586], [7.267, 3.893, 7.698], [9.726, 9.904, 8.917], [1.23, 3.926, 16.523], [4.418, 3.445, 8.147], [9.18, 8.419, 6.272], [9.658, 9.838, 5.597], [4.358, 3.107, 6.577], [4.987, 6.878, 5.565], [2.139, 1.494, 8.675], [7.756, 4.486, 13.443], [1.559, 10.446, 6.605], [6.321, 0.221, 13.982], [0.732, 6.16, 6.337], [6.57, 6.749, 6.056], [4.833, 7.85, 9.457], [3.713, 6.039, 6.228], [9.44, 8.628, 7.892], [3.912, 6.239, 7.832], [4.546, 2.863, 10.773], [4.339, 9.396, 9.422], [1.065, 5.96, 13.354], [8.556, 4.02, 8.653], [9.779, 0.637, 7.841], [2.363, 7.886, 16.789], [9.085, 5.357, 13.136], [2.232, 6.563, 5.835], [9.091, 1.542, 12.193], [5.4, 5.277, 9.738], [9.77, 7.663, 12.61], [8.513, 3.075, 9.954], [10.328, 6.151, 12.351], [7.074, 5.351, 5.405], [8.817, 5.601, 8.976], [7.354, 3.592, 12.19], [9.993, 3.36, 6.168], [0.103, 5.734, 10.806], [1.173, 3.149, 15.126], [3.708, 4.437, 5.88], [0.514, 10.449, 10.0], [3.584, 1.677, 6.488], [8.09, 3.49, 14.698], [7.146, 3.866, 6.074], [2.805, 4.324, 10.163], [3.137, 9.993, 10.412], [6.83, 1.36, 11.003], [7.073, 9.422, 13.467], [5.812, 2.971, 5.843], [0.955, 0.173, 18.493], [0.984, 6.535, 22.16], [7.987, 6.534, 22.153], [4.487, -0.084, 20.683], [6.236, 2.58, 21.783], [7.986, -0.082, 20.684], [6.236, 4.051, 20.39], [9.738, 6.579, 20.198], [9.735, 2.58, 21.79], [2.596, 0.385, 16.313], [4.723, 0.492, 15.125], [6.345, 3.846, 17.003], [2.239, 1.928, 13.916], [6.237, 6.578, 20.198], [9.737, 4.051, 20.399], [4.418, 4.0, 16.556], [8.646, 9.669, 13.863], [4.469, 5.251, 18.429], [5.842, 9.398, 17.639], [7.987, 5.166, 20.68], [7.982, 3.728, 22.21], [8.283, 6.012, 16.269], [0.986, 5.168, 20.686], [8.377, 3.974, 16.676], [4.309, 2.653, 18.028], [6.819, 7.959, 14.243], [1.071, 9.436, 16.386], [2.743, 1.301, 18.089], [3.501, 0.472, 13.629], [4.741, 7.757, 18.266], [2.733, 1.331, 20.201], [2.735, 9.304, 20.399], [9.498, 1.069, 17.995], [9.562, 2.364, 16.482], [2.819, 3.503, 12.844], [0.984, -0.082, 20.686], [6.238, 1.328, 20.2], [6.318, 6.355, 17.85], [2.732, 6.582, 20.202], [8.148, 2.695, 18.37], [4.486, 5.166, 20.682], [0.887, 8.566, 14.648], [4.488, 6.533, 22.156], [4.355, 7.05, 13.684], [9.735, 9.302, 20.394], [4.487, 3.726, 22.209], [4.485, 0.134, 18.627], [6.237, 9.3, 20.394], [6.29, 2.011, 18.258], [7.784, 0.128, 18.568], [8.018, 5.357, 18.602], [0.986, 1.285, 22.161], [10.36, 4.785, 16.794], [9.751, 6.391, 18.006], [2.736, 2.58, 21.786], [6.161, 0.891, 16.682], [7.985, 8.976, 22.211], [0.983, 8.978, 22.211], [4.937, 9.212, 15.942], [1.091, 5.857, 18.644], [2.973, 6.624, 18.135], [2.735, 7.83, 21.787], [4.487, 8.975, 22.21], [0.986, 3.728, 22.213], [7.27, 8.02, 17.633], [7.986, 1.285, 22.16], [9.812, -0.066, 16.332], [4.485, 1.284, 22.155], [2.736, 4.052, 20.397], [9.735, 1.331, 20.204], [6.236, 7.828, 21.783], [9.735, 7.829, 21.784], [2.542, 5.06, 16.427], [6.512, 5.442, 13.784], [9.215, 7.62, 14.868], [10.155, 9.737, 12.073], [0.653, 0.738, 13.611], [1.601, 2.908, 17.727], [5.317, 6.124, 15.96], [2.446, 6.91, 14.63], [9.269, 1.369, 14.516], [2.06, 1.782, 11.232]]}, "run_times": ["melt and quench of 2 cells with the learned potential PET-MAD, 64 runs (154 atoms): 1,945 to 4,539 s each on 4 vCPUs (AMD EPYC, Intel Xeon).", "r²SCAN relaxation in VASP, 128 runs (154 atoms): 628 to 22,147 s each on 16 vCPUs (AMD EPYC, Intel Xeon).", "HSE06 single point in VASP, 4 runs (154 atoms): 990 to 1,889 s each on 16 vCPUs (AMD EPYC)."]}